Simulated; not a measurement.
{"formula": "C16H4N4Cl4", "space_group": "P-1", "property": "spin–orbit splittings at the band edges", "method": {"name": "r²SCAN with spin–orbit coupling", "program": "dft", "known_error": "In our tests on 11 semiconductors with no atom heavier than tellurium, r²SCAN's split-off energies were typically 5% under the measured ones (in Carrier and Wei, arXiv:cond-mat/0403409), while its gaps are usually too narrow, and its spin splittings have had only one test against measurement (Sakano et al., arXiv:1205.3005)."}, "notes": ["The bands, and so the gap, were made self-consistent with spin–orbit coupling, with no atom moved.", "The crystal has an inversion, which with time reversal keeps every level twofold, so no band's spins are split.", "Coordinates of k are in the reciprocal axes of the conventional cell."], "caution": "The crystal's structure or ground state is in some doubt; see the notes after the results.", "structure": {"cell": {"a": 5.737, "b": 6.115, "c": 10.249, "alpha": 81.53, "beta": 76.63, "gamma": 81.67}, "sites": [["C", "2i", 0.093, 0.3786, 0.1596], ["C", "2i", 0.1049, 0.6693, 0.2933], ["C", "2i", 0.1153, 0.9313, 0.4184], ["C", "2i", 0.1225, 0.1071, 0.5033], ["C", "2i", 0.132, 0.369, 0.6288], ["C", "2i", 0.1399, 0.6571, 0.7644], ["C", "2i", 0.2117, 0.5403, 0.1882], ["C", "2i", 0.2497, 0.5324, 0.6608], ["H", "2i", 0.3892, 0.5709, 0.1297], ["H", "2i", 0.4274, 0.5641, 0.6026], ["N", "2i", 0.2346, 0.8265, 0.3182], ["N", "2i", 0.2504, 0.2527, 0.522], ["Cl", "2i", 0.2271, 0.2207, 0.031], ["Cl", "2i", 0.2931, 0.8556, 0.7992]], "relaxed_in": "r²SCAN+rVV10", "starting_structure": "a measured one from the Crystallography Open Database"}, "values": {"r²SCAN_gap_without_the_coupling_eV": 1.7, "r²SCAN_gap_with_the_coupling_eV": 1.7, "valence_top_at": "zone-boundary point k = (0.5, 0, 0)", "conduction_bottom_at": "zone-boundary point k = (0.5, 0, 0.5)", "valence_spin_splitting_meV": 0, "valence_spin_splitting_coefficient_α_eV_Å": 0, "conduction_spin_splitting_meV": 0, "conduction_spin_splitting_coefficient_α_eV_Å": 0}, "ground_state": {"method": "r²SCAN+rVV10", "program": "dft", "energy_above_hull_meV_per_atom": 316, "magnetic_order": "none"}, "notes_on_the_results": {"notes": ["Without the coupling, neither edge is a threefold level that lies clear of the other bands, so no split-off energy is given.", "The remaining notes are on the crystal's structure and ground state.", "In our tests on crystals of molecules, so narrow a gap in r²SCAN+rVV10 was typically 25 to 40% narrower than HSE06's, which may itself be too narrow."]}, "run_times": {"this_property": ["r²SCAN single point, 2 runs (28 atoms): 6 s (32 k-points) and 11 s (126 k-points) on 16 vCPUs (AMD EPYC).", "r²SCAN single point with band energies, 2 runs (28 atoms, 32 k-points): 8 s (bands at 36 k-points) and 13 s (bands at 107 k-points) on 16 vCPUs (AMD EPYC).", "r²SCAN+SOC single point with band energies (28 atoms, 32 k-points, with a search for the band edges over many further k-points): 26 s on 16 vCPUs (AMD EPYC).", "Together these used 17 vCPU-minutes."]}}